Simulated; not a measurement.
{"formula": "CdSnP2", "space_group": "I-42d", "property": "Seebeck coefficient against doping and temperature", "of": {"carriers": "holes"}, "method": {"name": "Boltzmann equation at a constant relaxation time, on HSE06's bands with spin–orbit coupling, as our own script fitted them to its levels and r²SCAN's", "program": "The DFT code and BoltzTraP2 26.3.1", "known_error": "In our tests on 16 doped crystals with gaps under 1 eV in r²SCAN, it missed 66 measured coefficients by 20 μV/K in the median, and nine in ten by under 70."}, "notes": ["BoltzTraP2 interpolated the bands from 164 k-points that symmetry leaves distinct, and misses further points near the edges by about 2 meV.", "Each mass is that of one parabolic band with as many holes and the same conductivity or Seebeck coefficient.", "The values without an axis are for grains of all orientations side by side.", "While one sign of carrier conducts, the coefficient depends on how the relaxation time changes with energy, and not on its length. The second set of values has scattering in proportion to the density of states, which in doped crystals missed measurements by more, nearly always falling short, and sometimes had the wrong sign.", "Doping only moves the Fermi level in the static crystal's bands, which is crude at 10²¹ per cm³. Phonon drag and polarons are left out, and whether the crystal can be so doped or so heated isn't calculated."], "caution": "The crystal's structure or ground state is in some doubt; see the notes after the results.", "structure": {"cell": {"a": 5.911, "c": 11.551}, "sites": [["Cd", "4a", 0, 0, 0], ["Sn", "4b", 0, 0, 0.5], ["P", "8d", 0.2571, 0.25, 0.125]], "relaxed_in": "r²SCAN+rVV10", "starting_structure": "a calculated one from the Materials Project"}, "values": {"net_doping_per_cm3": [1e+18, 1e+19, 1e+20, 1e+21], "seebeck_coefficient_microvolt_per_K": {"300 K": [441, 262, 131, 45], "600 K": [594, 398, 221, 87], "900 K": [668, 471, 281, 120]}, "seebeck_coefficient_with_scattering_by_density_of_states_microvolt_per_K": {"300 K": [302, 134, 55, 23], "600 K": [458, 267, 121, 44], "900 K": [538, 354, 180, 65]}, "seebeck_coefficient_by_axis_microvolt_per_K": {"a": {"300 K": [462, 277, 130, 46], "600 K": [599, 403, 223, 87], "900 K": [670, 473, 282, 120]}, "c": {"300 K": [411, 240, 131, 44], "600 K": [584, 390, 219, 86], "900 K": [664, 467, 279, 120]}}, "conductivity_over_relaxation_time_1e18_per_ohm_m_s": {"300 K": [0.065, 0.62, 5.6, 49], "600 K": [0.056, 0.56, 5.4, 48], "900 K": [0.052, 0.52, 5.1, 46]}, "conductivity_over_relaxation_time_by_axis_1e18_per_ohm_m_s": {"a": {"300 K": [0.058, 0.57, 5.6, 49], "600 K": [0.054, 0.54, 5.3, 48], "900 K": [0.051, 0.51, 5.0, 46]}, "c": {"300 K": [0.08, 0.71, 5.7, 49], "600 K": [0.059, 0.59, 5.5, 48], "900 K": [0.054, 0.53, 5.2, 47]}}, "undoped_seebeck_coefficient_microvolt_per_K": {"900 K": -418}, "undoped_seebeck_coefficient_with_scattering_by_density_of_states_microvolt_per_K": {"900 K": -684}, "undoped_seebeck_coefficient_by_axis_microvolt_per_K": {"a": {"900 K": -417}, "c": {"900 K": -420}}, "undoped_conductivity_over_relaxation_time_1e18_per_ohm_m_s": {"900 K": 0.002}, "undoped_conductivity_over_relaxation_time_by_axis_1e18_per_ohm_m_s": {"a": {"900 K": 0.002}, "c": {"900 K": 0.0021}}, "undoped_carriers_of_each_sign_per_cm3": {"900 K": 7300000000000000.0}, "fermi_level_below_the_valence_band_top_eV": {"300 K": [-0.05, 0.01, 0.11, 0.31], "600 K": [-0.19, -0.07, 0.07, 0.3], "900 K": [-0.36, -0.18, 0.01, 0.28]}, "conductivity_mass_in_electron_masses": {"300 K": [0.43, 0.45, 0.5, 0.57], "600 K": [0.5, 0.51, 0.53, 0.58], "900 K": [0.54, 0.54, 0.55, 0.61]}, "seebeck_mass_in_electron_masses": {"300 K": [0.66, 0.75, 1.1, 1.5], "600 K": [1.1, 1.1, 1.2, 1.5], "900 K": [1.3, 1.3, 1.4, 1.5]}, "highest_power_factor_over_relaxation_time_1e10_W_per_m_K2_s": {"300 K": 12, "600 K": 38, "900 K": 68}, "doping_at_that_power_factor_per_cm3": {"300 K": 4e+20, "600 K": 6e+20, "900 K": 8e+20}, "seebeck_coefficient_at_that_power_factor_microvolt_per_K": {"300 K": 75, "600 K": 111, "900 K": 132}, "with_a_coefficient_of_at_least_100_microvolt_per_K": {"highest_power_factor_over_relaxation_time_1e10_W_per_m_K2_s": {"300 K": 11}, "doping_at_that_power_factor_per_cm3": {"300 K": 2e+20}, "seebeck_coefficient_at_that_power_factor_microvolt_per_K": {"300 K": 101}}, "gap_of_these_bands_eV": 1.24}, "ground_state": {"method": "r²SCAN+rVV10", "program": "dft", "energy_above_hull_meV_per_atom": 0, "magnetic_order": "none"}, "notes_on_the_results": {"notes": ["The bands are r²SCAN's, corrected by a fit to HSE06's own levels at 53 k-points. Near the edges the fit misses a point that is left out of it by about 3 meV, on average.", "The bands have a gap of 1.24 eV, against a gap of 0.83 eV in r²SCAN with spin–orbit coupling.", "Within 0.3 eV of their top, the valence bands have maxima at Γ (one valley), at Γ (one valley, 0.09 eV lower) and at Γ (one valley, 0.17 eV lower).", "The undoped values hang on the gap, and the coefficient above all on the assumption that electrons and holes have the same relaxation time. At 900 K they hold only for a perfect crystal, since a real one's defects can outnumber so few carriers. At 300 and 600 K the gap is too wide for the sums to give them.", "The highest power factor is sought among the dopings of 10¹⁷ to 10²¹ per cm³ that give the coefficient the carriers' own sign, and leave the Fermi level within 0.5 eV of the gap. At 300 K its coefficient is under 100 μV/K in size, so the carriers' own conduction of heat would leave a poor thermoelectric.", "The remaining notes are on the crystal's structure and ground state.", "At its size, the gap in r²SCAN+rVV10 is typically 20 to 40% too narrow, by our tests, and can be under half the real one."]}, "run_times": {"this_property": ["r²SCAN single point, 2 runs (8 atoms): 5 s (75 k-points) and 7 s (200 k-points) on 4 vCPUs (AMD EPYC).", "r²SCAN single point with band energies, 2 runs (8 atoms, 147 k-points): 8 s (bands at 3 k-points) and 15 s (bands at 70 k-points) on 4 vCPUs (AMD EPYC).", "r²SCAN+SOC single point with band energies, 5 runs (8 atoms, 5×5×5 k-mesh): from 13 s (bands at 19 k-points) to 34 s (bands at 76 k-points) on 16 vCPUs (AMD EPYC), summing to 1.8 min.", "Gaussian-process model of a hybrid's correction to the bands, 3 runs: 1 s each on 4 vCPUs (Intel Xeon), summing to 3 s.", "HSE06+SOC single point with band energies, 2 runs (8 atoms, 16 k-points, light settings): 3.4 min (bands at 20 k-points) and 9.0 min (bands at 28 k-points) on 16 vCPUs (AMD EPYC).", "BoltzTraP2, band interpolation and Boltzmann transport (8 atoms, 16 bands, 164 irreducible k-points): 10 s on 4 vCPUs (Intel Xeon).", "BoltzTraP2, band interpolation and search for valleys (8 atoms, 16 bands, 164 irreducible k-points): 8 s on 4 vCPUs (Intel Xeon).", "Together these used 3.9 vCPU-hours."]}}